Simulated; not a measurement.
{"formula": "La4Pd3Bi8", "space_group": "P-4m2", "property": "orbital make-up of the electronic states", "method": {"name": "r²SCAN+rVV10, with Löwdin's projections of the states", "program": "our DFT code", "known_error": "In our tests on 61 crystals, our DFT code and VASP agreed within 0.05 eV on a centre and 1 point on a share nine times in ten, but another choice of orbitals often changes a share by 10 to 60% of itself, and typically moves a centre by 0.1 eV, or by 0.3 for an early metal's d and 0.7 for a metal's p."}, "notes": ["Our DFT code projects the states on free atoms' orbitals, made orthogonal by Löwdin's method, and our own script averages over energy, so counts and shares are approximate.", "A shell's centre is the mean energy of the middle 80% of its filled states, over all its element's atoms, and its marks are the means around their 10% and 90% points. Its count includes its share of the bonds, so a formally empty shell has one too.", "Energies are from the Fermi level, and states are counted down to −12 eV, or −17 for La 5d, Bi 6s and Bi 6p. A shell may have gaps between its marks, so its centre is a mean and needn't be a level. Weight in a distant band can pull a mark far out, and the centre too.", "Densities of states are of both spins, and are converged to about 5%, except beside narrow peaks and in dips. Those at the Fermi level are averaged over about 0.1 eV, so beside a steep edge they take in its tail.", "The rest of the states lies in shells that aren't named, such as most elements' outer s, or in no orbital, as between the atoms. Most metals' empty p shells aren't projected on, so their neighbours' counts and shares take in part of that weight.", "The d shell of La is wide enough to take in part of the neighbours' states, so its weight in the filled states and at the Fermi level can be too high.", "The f shell of La is empty in the free atom, so its count is mixed in from other states, and its weight in the filled states and at the Fermi level depends much on the projection.", "These states are calculated without spin–orbit coupling, which would split Bi 6p."], "structure": {"cell": {"a": 4.646, "c": 19.827}, "sites": [["La", "2g", 0, 0.5, 0.1193], ["La", "2g", 0, 0.5, 0.6131], ["Pd", "1a", 0, 0, 0], ["Pd", "1b", 0.5, 0.5, 0], ["Pd", "1c", 0.5, 0.5, 0.5], ["Bi", "2e", 0, 0, 0.2518], ["Bi", "2f", 0.5, 0.5, 0.2528], ["Bi", "2g", 0, 0.5, 0.4281], ["Bi", "2g", 0, 0.5, 0.9222]], "relaxed_in": "r²SCAN+rVV10", "starting_structure": "a calculated one, made by putting other elements into a structure from the Materials Project or the Crystallography Open Database and relaxing it with the learned potential PET-OMat"}, "values": {"filled_shells": {"La 5d": {"electrons_per_atom": 2.1, "centre_eV": null, "lower_mark_eV": null, "upper_mark_eV": -0.4}, "La 4f": {"electrons_per_atom": 0.2, "centre_eV": -1.47, "lower_mark_eV": -4.6, "upper_mark_eV": -0.2}, "Pd 4d": {"electrons_per_atom": 9.3, "centre_eV": -3.04, "lower_mark_eV": -4.1, "upper_mark_eV": -1.4}, "Bi 6s": {"electrons_per_atom": 1.7, "centre_eV": -10.75, "lower_mark_eV": -11.7, "upper_mark_eV": -7.3}, "Bi 6p": {"electrons_per_atom": 3.3, "centre_eV": -2.34, "lower_mark_eV": -4.4, "upper_mark_eV": -0.6}}, "states_at_the_fermi_level_per_eV_per_atom": 0.64, "mean_states_per_eV_per_atom_in_ranges_from_the_fermi_level": {"−1.5 to 0 eV": 0.77, "−0.3 to 0 eV": 0.63, "0 to 0.3 eV": 0.53, "0 to 1.5 eV": 0.35}, "shares_at_the_fermi_level_percent": {"Bi 6p": 50, "La 5d": 24, "Pd 4d": 15, "La 4f": 5, "Bi 6s": 2, "the rest": 3}, "states_at_the_fermi_level_per_eV_per_atom_of_its_element": {"La 5d": 0.59, "La 4f": 0.13, "Pd 4d": 0.48, "Bi 6s": 0.022, "Bi 6p": 0.6}}, "ground_state": {"method": "r²SCAN+rVV10", "program": "our DFT code", "energy_above_hull_meV_per_atom": 15, "magnetic_order": "none"}, "notes_on_the_results": {"notes": ["Part of La 5d lies far down, among the s bands, which pull its lower mark down to −7.8 eV, and can pull its centre too, which comes out at −2.13 eV, so neither is given as a value.", "Within 1.5 eV of the Fermi level the density of states, per eV and atom and averaged over about 0.1 eV, is highest (1.14) at −1.15 eV. Within 1.5 eV of the Fermi level it is lowest (0.22) at +1.40 eV."]}, "run_times": {"this_property": ["Our DFT code, r²SCAN+rVV10 single point with density of states (15 atoms, 192 k-points, 784-point k-mesh for the density of states): 1.8 min on 16 vCPUs (AMD EPYC)."]}}